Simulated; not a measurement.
{"formula": "ZnS", "space_group": "F-43m", "property": "the electronic and static permittivities, Born charges and optical vibrations at Γ", "method": {"name": "the dielectric response, starting from the crystal as relaxed in r²SCAN", "program": "our DFT code", "run_in": "r²SCAN", "as_run": ["Our DFT code calculated the response to a field and the vibrations at Γ by perturbation theory in r²SCAN, for the relaxed crystal. The k-mesh may be coarse for the vibrations. It wasn't refined further, since a small error in their forces would change the static permittivity by under 4%."], "by_quantity": ["birefringence: r²SCAN, of the electrons alone, at long wavelengths; in size", "refractive index: r²SCAN, of the electrons alone, at long wavelengths"], "in_general": "Perturbation theory gives the electronic permittivity and, except in most magnets, the Born charges. Where it can't take the ground state's functional, another stands in. Harmonic vibrations give the ions' part. Against measurements, r²SCAN's electronic permittivity was typically 5% off (HSE06's 2%), at worst 31% high or 66% low, and the top frequency 3%. Across 120 crystals, r²SCAN's static permittivity was typically 4% off below 20, and 21% above. Our DFT code gives the electrons' response and force constants. A repeat uses VASP. Our own scripts take slopes where runs give only forces or Berry phases, impose symmetry and sum rules, find the modes, and apply Gonze and Lee's formulas."}, "notes": ["Our DFT code calculated the response to a field and the vibrations at Γ by perturbation theory in r²SCAN, for the relaxed crystal. The k-mesh may be coarse for the vibrations. It wasn't refined further, since a small error in their forces would change the static permittivity by under 4%."], "values": {"electronic_permittivity": 5.43, "static_permittivity": 8.5, "refractive_index": 2.33, "birefringence": 0, "lowest_optical_vibration_at_Γ_in_cm⁻¹": 273, "highest_vibration_at_Γ_without_the_longitudinal_shift_in_cm⁻¹": 273, "highest_vibration_at_Γ_with_the_longitudinal_shift_in_cm⁻¹": 342}, "structure": {"cell": {"a": 5.39}, "sites": [["Zn", "4a", 0, 0, 0], ["S", "4c", 0.25, 0.25, 0.25]], "relaxed_in": "r²SCAN", "starting_structure": "a measured one from the Crystallography Open Database"}, "notes_on_the_results": {"notes": ["Electronic permittivity ε∞, with the ions held: 5.43. Well below the gap and above the vibrations, the mean gives a refractive index of 2.330.", "Born charges in e, as means over directions: Zn +1.99, S −1.99.", "Static permittivity, with the ions free and the cell held: 8.52. The ions' part comes from the vibration at 273 cm⁻¹, whose kinetic energy is 67% S and 33% Zn.", "Optical vibrations at Γ, without the longitudinal shift, in cm⁻¹: 273* (×3). Those marked * are infrared-active. With the field that a long polar wave brings, the highest frequency in any direction is 342 cm⁻¹."]}, "run_times": {"this_calculation": ["Our DFT code, r²SCAN DFPT Γ-point phonons, permittivity and Born charges with their ground state (2 atoms, 7×7×7 k-mesh, 8×8×8 k-mesh for the field's response in a reduced basis, 12×12×12 k-mesh for the sum of the electric susceptibility): 71 s on 4 vCPUs (Intel Xeon)."]}}